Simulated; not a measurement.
{"formula": "CuInSe2", "space_group": "I-42d", "property": "the elastic constants, and the bulk, shear and Young's moduli", "method": {"name": "small strains, starting from the crystal as relaxed in r²SCAN+D3", "program": "our DFT code", "run_in": "r²SCAN+D3", "as_run": ["Our DFT code strained the relaxed crystal, in r²SCAN+D3."], "in_general": "The cell is strained slightly along each independent direction, its atoms are relaxed, and the elastic constants are read from the stresses, in the ground state's own method and magnetic order. The moduli are Hill's means for a dense polycrystal at 0 K. They say how a perfect crystal gives at first, and nothing of when it yields or breaks. Our DFT code, VASP or ABINIT gives the forces and stresses, and our own scripts fit the constants to them. Outside our DFT code they also relax the atoms, and they correct VASP's stress for its cutoff."}, "notes": ["Our DFT code strained the relaxed crystal, in r²SCAN+D3."], "values": {"bulk_modulus_in_GPa": 64, "shear_modulus_in_GPa": 23, "Young's_modulus_in_GPa": 62}, "structure": {"cell": {"a": 5.771, "c": 11.609}, "sites": [["Cu", "4a", 0, 0, 0], ["In", "4b", 0, 0, 0.5], ["Se", "8d", 0.2198, 0.25, 0.125]], "relaxed_in": "r²SCAN+D3", "starting_structure": "a measured one from the Crystallography Open Database"}, "notes_on_the_results": {"notes": ["Elastic constants in GPa (atoms relaxed under strains of about 2%, x along a and y in the plane of a and b): C₁₁ = 82.2, C₁₂ = 55.1, C₁₃ = 55.4, C₃₃ = 83.1, C₄₄ = 33.5, C₆₆ = 33.0.", "A polycrystal, by Hill's mean: bulk modulus 64.3 GPa, shear modulus 23.3 GPa, Young's modulus 62.3 GPa, Poisson's ratio 0.34."]}, "run_times": {"this_calculation": ["Our DFT code, r²SCAN+D3 relaxation in a fixed cell for the elastic constants, 4 runs (8 atoms, 12×12×12 k-mesh): from 1.9 min (5 steps) to 5.2 min (6 steps) on 16 vCPUs, summing to 13 min."]}}